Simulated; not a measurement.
{"series": "Guests making the same hops into vacancies of amorphous Cu₅₀Zr₅₀, in which only the guest changes", "guest": "Si", "host": "amorphous Cu₅₀Zr₅₀", "what": "One Si atom on a site of Cu or Zr, hopping into a vacancy of that site's element beside it. A real glass needn't diffuse by vacancies, which can close up, above all when it's warm.", "method": "Plane-wave PAW DFT in our DFT code, in neutral cells at the host's own lattice, with a Gaussian smearing of 0.1 eV and no vibrational terms. r²SCAN relaxed the atoms to about 0.025 eV/Å, and ran climbing-image elastic bands to 0.06, at the one k-point (¼, ¼, ¼) and without the program's default test that a top has only one unstable direction. Its energies are single points with a search for lower electronic states, on a shifted 2×2×2 mesh, with a smooth cutoff centred on 510 eV, and are extrapolated to no smearing. PBEsol and RPBE have the same structures, scaled to the host's volume in that functional, with no relaxation or search of their own, so a very low barrier can come out negative. They start from r²SCAN's state, or for a foreign guest from V to Ni afresh, with a moment on it.", "search": "The learned potential PET-MAD-S 1.6 tried 96 random vacancies, each with up to three of its nearest like atoms. 54 stayed open at both ends of a hop with a barrier, and each took its easiest such hop. r²SCAN ran 12 of them for the host's own atom, and these are among those that it confirmed. So they aren't a fair sample of all its sites, and probably favour that atom over a guest. A guest starts from that atom's band. The potential also relaxed three bowed paths for it, and r²SCAN ran the lowest that went another way, if that was about as low. Other neighbours' hops, and the vacancy's way back round the guest, weren't tried.", "definitions": "The substitution energy is that of exchanging a host atom for the guest, with both elements as reservoirs. It and the binding count from any lower state to which the host relaxed once its atom was put back (host_settled_by_eV). A vacancy's formation energy is against its own element too. The binding is positive where the guest makes the vacancy cheaper to form. The barrier is the path's top over its start. The activation over the host's own atom is the guest's barrier, less that atom's on the same hop and less the binding. An element's reference is its crystal, relaxed in each functional: diamond-type Si; face-centred cubic Cu; hexagonal close-packed Zr. A rate is (kT/h) exp(−barrier/kT), with that prefactor assumed, for a guest that is already at the start. It ignores the hop back, and so is no rate of diffusion. Neighbours lie within 0.45 Å of the sum of the two covalent radii. Charges and volumes are Bader's, and are null where the program warned of unstable basins at or beside the guest, and for Be, whose charges proved erratic. Moments are Hirshfeld's, and in a host that is otherwise no magnet a small one on the cell alone may be an artefact. atoms_near lists those within 3.6 Å of the guest, by their x, y and z from it in Å. band is at the one k-point, and gives each image's distance of the guest from its start in Å, and its energy in eV. Of the other bands, an unfinished one was usually stopped as too high, so its top is no saddle, and one to no well ends under 0.05 eV below its top. band's_warnings are the program's own codes. estimated_change_at_a_relaxed_volume_eV comes from the pressures and the bulk modulus, and isn't included in any value.", "lab_check": "This missed its check. In 14 cases in glasses of metals alone, changes between guests in the main method's mean activation over the host's own atom were set against those in measured activation energies of diffusion (Hahn et al., 1987; Dörner and Mehrer, 1991; Sharma et al., 1994; Faupel et al., 2003). They were off by a mean of 0.28 eV, or 99% of their measured size, and 3 of the 6 over 0.3 eV had the right sign. No barrier, binding, substitution energy or vacancy's energy was checked by itself.", "known_errors": "Sites differ, and one guest's barriers in one host scatter by a median 60% of their mean. A missed path leaves a barrier too high. Twice as many bowed paths from another seed moved 48 barriers by a mean of 0.000 eV (0.0% of their mean size). Going from the one k-point to the mesh moved 1309 barriers of voids and vacancies by a mean of 0.05 eV (5% of their mean size), and a 3×3×3 mesh then moved 16 voids' barriers by a mean of 0.02 eV (1% of their mean size). VASP's r²SCAN, on the same structures, differed from 23 barriers by a mean of 0.005 eV (0.5% of their mean size). The test of a top's order left 13 voids' barriers unchanged, 12 of them in metallic glasses. Three more, in trial cells of nitrides, gave no comparison, as the repeat found a lower start. No larger cell was tried.", "the_host": {"cells": "3 periodic cells with no surface, chosen from four or five for a low energy and no strong Bragg peak, though so small a cell can be partly ordered or demixed. Learned potentials quenched them from the melt (NEP89, under 1 GPa, at about 1 and 6 K/ps). The learned PET-MAD-S 1.6 annealed each briefly and kept whichever of 530 or more local disturbances, swaps of unlike atoms among them, lowered it, and r²SCAN relaxed it to about zero stress. Such a glass can still settle further, and a deposited film can be more porous, less pure or crystalline.", "atoms_in_a_cell": {"Cu": 50, "Zr": 50}, "in_r²SCAN_without_spin": {"density_g_cm3": 7.39, "one_cell's_rough_bulk_modulus_GPa": 120, "states_at_the_Fermi_level_per_eV_and_atom": 0.82}}, "over_the_hops": {"on_Cu_sites": {"substitution_energy_eV": {"count": 3, "mean": {"r²SCAN": -1.42, "PBEsol": -1.49, "RPBE": -1.32}, "r²SCAN's_range": [-1.67, -1.03], "r²SCAN's_standard_error": 0.2, "methods'_agreement_beyond_0.05_eV": {"on_each_member's_sign": {"agree": 3, "disagree": 0}, "on_each_pair's_order": {"agree": 3, "disagree": 0}}}, "binding_to_the_vacancy_eV": {"count": 1, "mean": {"r²SCAN": -0.08, "PBEsol": -0.08, "RPBE": -0.13}, "methods'_agreement_beyond_0.05_eV": {"on_each_member's_sign": {"agree": 1, "disagree": 0}}}, "barrier_eV": {"count": 1, "mean": {"r²SCAN": 0.14, "PBEsol": 0.05, "RPBE": 0.12}, "methods'_agreement_beyond_0.05_eV": {"on_each_member's_sign": {"agree": 1, "disagree": 0}}}, "activation_over_the_host's_own_atom_eV": {"count": 1, "mean": {"r²SCAN": 0.11, "PBEsol": 0.06, "RPBE": 0.16}, "methods'_agreement_beyond_0.05_eV": {"on_each_member's_sign": {"agree": 1, "disagree": 0}}}}, "on_Zr_sites": {"substitution_energy_eV": {"count": 1, "mean": {"r²SCAN": -0.23, "PBEsol": -0.42, "RPBE": -0.18}, "methods'_agreement_beyond_0.05_eV": {"on_each_member's_sign": {"agree": 1, "disagree": 0}}}, "binding_to_the_vacancy_eV": null, "barrier_eV": null, "activation_over_the_host's_own_atom_eV": null}}, "hops": [{"hop": 1, "cell": 1, "between_sites_of": "Cu", "no_barrier": "Beside this guest, a host atom (Cu) moved into the vacancy, so the guest doesn't make this hop.", "no_binding": "The vacancy didn't stay open beside this guest.", "substitution_energy_eV": {"r²SCAN": -1.03, "PBEsol": -1.14, "RPBE": -1.0}, "barrier_of_the_host's_own_atom_eV": {"r²SCAN": 0.57, "PBEsol": 0.59, "RPBE": 0.5}, "vacancy's_formation_energy_with_no_guest_eV": {"r²SCAN": 0.63, "PBEsol": 0.57, "RPBE": 0.49}, "in_r²SCAN": {"with_no_vacancy": {"distance_from_the_site_Å": 0.2, "neighbours": {"Cu": {"count": 3, "shortest_Å": 2.37, "mean_Å": 2.46}, "Zr": {"count": 6, "shortest_Å": 2.74, "mean_Å": 2.79}}, "charge_e": -1.17, "volume_Å³": 19.3, "moment_μB": 0.0}, "at_the_start": {"neighbours": {"Cu": {"count": 3, "shortest_Å": 2.35, "mean_Å": 2.48}, "Zr": {"count": 6, "shortest_Å": 2.74, "mean_Å": 2.77}}, "charge_e": -1.24, "volume_Å³": 19.7, "moment_μB": 0.0}}}, {"hop": 2, "cell": 1, "between_sites_of": "Zr", "no_barrier": "Beside this guest, a host atom (Cu) moved into the vacancy, so the guest doesn't make this hop.", "no_binding": "The vacancy didn't stay open beside this guest.", "substitution_energy_eV": {"r²SCAN": -0.23, "PBEsol": -0.42, "RPBE": -0.18}, "barrier_of_the_host's_own_atom_eV": {"r²SCAN": 0.26, "PBEsol": 0.25, "RPBE": 0.29}, "vacancy's_formation_energy_with_no_guest_eV": {"r²SCAN": 2.32, "PBEsol": 2.31, "RPBE": 2.01}, "in_r²SCAN": {"with_no_vacancy": {"distance_from_the_site_Å": 0.4, "neighbours": {"Cu": {"count": 4, "shortest_Å": 2.46, "mean_Å": 2.53}, "Zr": {"count": 6, "shortest_Å": 2.9, "mean_Å": 3.05}}, "charge_e": -0.76, "volume_Å³": 19.8, "moment_μB": 0.0}, "at_the_start": {"neighbours": {"Cu": {"count": 5, "shortest_Å": 2.52, "mean_Å": 2.56}, "Zr": {"count": 6, "shortest_Å": 2.86, "mean_Å": 3.0}}, "charge_e": -0.88, "volume_Å³": 19.5, "moment_μB": 0.0, "cell's_moment_μB": 0.8, "atoms_near": "Cu -1.23 0.22 -2.18; Cu -1.55 -2.01 0.16; Cu -0.71 1.99 1.43; Cu 1.73 1.70 0.89; Cu 0.54 -2.13 1.39; Zr 2.61 -1.15 0.14; Zr -2.88 0.40 0.51; Zr 0.24 -2.32 -1.93; Zr -1.24 -0.41 2.75; Zr -0.50 2.83 -1.02; Zr 1.65 0.28 -2.60; Zr 1.81 0.03 3.05"}}}, {"hop": 3, "cell": 2, "between_sites_of": "Cu", "no_barrier": "Beside this guest, a host atom (Zr) moved into the vacancy, so the guest doesn't make this hop.", "no_binding": "The vacancy didn't stay open beside this guest.", "substitution_energy_eV": {"r²SCAN": -1.67, "PBEsol": -1.71, "RPBE": -1.55}, "barrier_of_the_host's_own_atom_eV": {"PBEsol": 1.83}, "vacancy's_formation_energy_with_no_guest_eV": {"PBEsol": 1.41, "RPBE": 1.33}, "in_r²SCAN": {"with_no_vacancy": {"distance_from_the_site_Å": 0.1, "neighbours": {"Cu": {"count": 1, "shortest_Å": 2.64, "mean_Å": 2.64}, "Zr": {"count": 9, "shortest_Å": 2.78, "mean_Å": 2.85}}, "charge_e": -1.89, "volume_Å³": 23.2, "moment_μB": 0.0, "cell's_moment_μB": 1.6}, "at_the_start": {"neighbours": {"Cu": {"count": 1, "shortest_Å": 2.72, "mean_Å": 2.72}, "Zr": {"count": 9, "shortest_Å": 2.75, "mean_Å": 2.82}}, "charge_e": null, "moment_μB": 0.0, "cell's_moment_μB": 1.8, "atoms_near": "Cu -2.27 1.31 -0.72; Zr -1.84 -1.58 -1.29; Zr -0.51 2.53 0.94; Zr 2.14 1.70 -0.52; Zr 1.19 0.43 2.48; Zr -0.39 -2.38 1.42; Zr -0.40 0.95 -2.63; Zr 2.43 -1.32 0.60; Zr -2.40 0.02 1.61; Zr 1.22 -1.43 -2.32"}}}, {"hop": 4, "cell": 3, "between_sites_of": "Cu", "barrier_eV": {"r²SCAN": 0.14, "PBEsol": 0.05, "RPBE": 0.12}, "end_over_start_eV": {"r²SCAN": -0.22, "PBEsol": -0.3, "RPBE": -0.19}, "substitution_energy_eV": {"r²SCAN": -1.57, "PBEsol": -1.6, "RPBE": -1.42}, "binding_to_the_vacancy_eV": {"r²SCAN": -0.08, "PBEsol": -0.08, "RPBE": -0.13}, "activation_over_the_host's_own_atom_eV": {"r²SCAN": 0.11, "PBEsol": 0.06, "RPBE": 0.16}, "barrier_of_the_host's_own_atom_eV": {"r²SCAN": 0.12, "PBEsol": 0.07, "RPBE": 0.08}, "log10_of_the_hop's_rate_per_s": {"100 °C": {"r²SCAN": 11.0, "PBEsol": 12.2, "RPBE": 11.3, "spread": 1.2}, "400 °C": {"r²SCAN": 12.1, "PBEsol": 12.7, "RPBE": 12.3, "spread": 0.6}}, "in_r²SCAN": {"with_no_vacancy": {"distance_from_the_site_Å": 0.1, "neighbours": {"Cu": {"count": 3, "shortest_Å": 2.36, "mean_Å": 2.47}, "Zr": {"count": 6, "shortest_Å": 2.68, "mean_Å": 2.78}}, "charge_e": null, "moment_μB": 0.0, "cell's_moment_μB": 1.6}, "at_the_start": {"neighbours": {"Cu": {"count": 2, "shortest_Å": 2.63, "mean_Å": 2.64}, "Zr": {"count": 7, "shortest_Å": 2.71, "mean_Å": 2.84}}, "charge_e": -1.56, "volume_Å³": 23.7, "moment_μB": 0.0, "cell's_moment_μB": 0.8}, "at_the_top": {"neighbours": {"Cu": {"count": 1, "shortest_Å": 2.59, "mean_Å": 2.59}, "Zr": {"count": 7, "shortest_Å": 2.76, "mean_Å": 2.88}}, "charge_e": null, "moment_μB": 0.0, "cell's_moment_μB": 0.8, "atoms_near": "Cu 0.97 2.31 0.66; Zr 1.48 -2.07 1.08; Zr 2.60 0.19 -1.00; Zr -0.28 2.19 -1.74; Zr -1.59 -2.35 0.07; Zr -2.73 0.39 -0.87; Zr -2.00 0.73 2.03; Cu 2.58 0.72 1.60; Zr 0.72 -2.13 -2.22; Cu -0.77 -1.71 2.59; Cu -1.71 2.85 0.50; Zr 0.64 1.03 3.32"}, "moving_most_across_the_top": "the guest", "at_the_end": {"neighbours": {"Cu": {"count": 4, "shortest_Å": 2.54, "mean_Å": 2.64}, "Zr": {"count": 7, "shortest_Å": 2.81, "mean_Å": 2.92}}, "charge_e": null, "moment_μB": 0.0, "cell's_moment_μB": 2.3}, "jump_Å": 2.11, "neighbours_left_behind": 4, "other_atoms_that_moved_over_1_Å": [], "band": [[0.0, 0.0], [0.1, -0.01], [0.6, 0.04], [1.4, 0.12], [1.8, 0.06], [2.0, -0.16], [2.1, -0.25]], "band's_warnings": ["neb_end_point"], "moved_with_spin": false, "rise_in_the_cell's_pressure_from_start_to_top_GPa": -0.19, "estimated_change_at_a_relaxed_volume_eV": {"barrier": -0.01}}}], "run_times": ["r²SCAN relaxations and elastic bands in our DFT code, for a hop into a vacancy, 6 runs (99 atoms): 26 to 91 s each on one H100.", "searches for lower electronic states, and single points in r²SCAN, PBEsol and RPBE, in our DFT code, 6 runs (99 to 100 atoms): 63 to 304 s each on one H200.", "a search for paths on the learned potential PET-MAD-S 1.6, 4 runs (99 atoms): 540 to 809 s each on 4 vCPUs (AMD EPYC).", "searches for lower electronic states, and single points in r²SCAN, PBEsol and RPBE, in our DFT code, 9 runs (99 to 100 atoms): 48 to 273 s each on one H100.", "r²SCAN relaxations in our DFT code, of a guest on the host's site, 4 runs (100 atoms): 169 to 273 s each on 8 vCPUs (AMD EPYC, AMD EPYC 9755).", "r²SCAN relaxations and elastic bands in our DFT code, for a hop into a vacancy, 2 runs (99 atoms): 30 to 34 s each on one H200.", "r²SCAN relaxation of an element's crystal in our DFT code, 3 runs (1 to 2 atoms): 6 to 12 s each on 8 vCPUs (AMD EPYC).", "PBEsol relaxation of an element's crystal in our DFT code, 3 runs (1 to 2 atoms): 5 to 8 s each on 8 vCPUs (AMD EPYC).", "RPBE relaxation of an element's crystal in our DFT code, 3 runs (1 to 2 atoms): 6 to 9 s each on 8 vCPUs (AMD EPYC)."]}